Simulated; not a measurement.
{"material": "Cr(110) on Ga₂O₃(01−12) (corundum structure)", "family": "metal films on oxides and halides", "design": {"metal": "Cr(110)", "substrate": "alpha-Ga2O3(01-12)"}, "interface": "Cr(110) on Ga₂O₃(01−12) (corundum structure)", "metal_structure": "bcc", "model": "A clean film on a clean face, at 0 K. It is strained to a common cell with at least six of its atoms to a layer, and never to a smaller one or a multiple of that, even where the two lattices match, so it usually meets the face at many different sites. The work of adhesion is the work to part them, or twice the metal's surface energy if that is less. The contact angle follows from it by the Young–Dupré equation.", "method": "r²SCAN+rVV10 with PAW at 450 eV, in our DFT code. The learned potential PET-MAD searched for the face's reconstruction and the film's placing, and DFT relaxed the lowest that it found, with the ceramic's lower half held and the film's outer layers rigid. There is no dipole correction. Each material's crystal and surface energy, and an insulator's band edges, were calculated once beforehand, and aren't among this design's timed runs.", "check_against_measurements": {"summary": "The work of adhesion was compared with published wetting, mostly read at second hand (Harding 1970, Ogino 1973, Li 1992, Gladkikh 2015, and others). Nearly all is of liquid drops, whose works were divided by 0.78, the median ratio of the liquids' measured tensions to the calculated surface energies. On 46 pairs, changes were 0.73 J/m² off, against 0.84 for predicting none, but changes of substrate alone were no better than predicting none, and Fe, Co and Ni on silica came out about 1 J/m² too low. So the least change is supported only for a change of metal. A single contact angle, fitted to all pairs, does better, at 0.60. Pairs that reacted in the laboratory were left out, though some are allowed here, such as Ti on MgO. The angle was not scored, and the height and the barrier are unchecked. Three pairs that were found later, on Y₂O₃ and BaTiO₃, were missed by 0.4 to 0.6 J/m², and leave those figures nearly as they are. Only 16 of the listed crystals were compared, so the rest are unchecked, as are films of Sb, Bi and compounds.", "properties": {"work of adhesion": {"bar": "missed, with an error in a change of 0.73 J/m² where at most 0.45 was allowed, and 73% of signs right where 80% were needed", "least_change_taken_as_resolved": "0.8 J/m²"}}, "failed": {"a work of adhesion's change between two substrates": "an error in a change of 0.68 J/m², against a bar of 0.45 and 0.60 for predicting no change"}}, "known_limit": "The work to part is the strained film's, while the metal's surface energy is the unstrained one. The contact angle, the cap on the work of adhesion and any interface energy therefore mix the two, and may be biased where the strain changes the film's area by over 5%, as it does in this cell. The size of that bias wasn't calculated.", "warnings": ["A barrier below about 1 eV may be no barrier at all, since r²SCAN's Fermi level stops near its own conduction edge, which lies up to 0.8 eV below HSE06's.", "This method makes chromium far too magnetic, with 2.4 to 2.8 μB inside test films and a lattice constant of 2.945 Å in our DFT code, and 2.7 μB and 2.950 Å for the crystal in VASP, against a measured 0.62 μB and 2.884 Å (as quoted by Harris-Lee et al. 2021, arXiv:2103.02532). Held nonmagnetic, in cells of other strains, its surface energy was a quarter higher, and its work to part about 0.1 J/m² higher on three oxides and 1.0 higher on one nitride. So its values needn't be real chromium's.", "The pair was screened for reactions by a potential with no spin, which can miss this metal's."], "work_of_adhesion_J_per_m2": 2.47, "work_to_part_J_per_m2": 2.47, "work_to_part_before_sides_relax_J_per_m2": 4.75, "work_to_part_by_PET_MAD_J_per_m2": 2.59, "given_back_as_sides_relax_J_per_m2": {"film": 0.16, "ceramic": 2.12}, "contact_angle_degrees": 102, "metal_surface_energy_J_per_m2": 3.13, "ceramic_surface_energy_mean_of_both_faces_J_per_m2": 1.77, "first_layer_above_highest_ceramic_atom_angstrom": 1.12, "first_layer_to_nearest_ceramic_atom": {"Cr–O": {"least_angstrom": 1.94, "mean_angstrom": 2.23, "film_atoms": 12, "film_atoms_near_the_least": 10, "near_means_within_angstrom": 0.35}, "Cr–Ga": {"least_angstrom": 2.46, "mean_angstrom": 2.65, "film_atoms": 12, "film_atoms_near_the_least": 10, "near_means_within_angstrom": 0.35}}, "in_the_top_angstrom_of_a_cell_of_the_bare_face": "4 O and 2 Ga", "area_angstrom2": 79.3, "film_principal_strains": [0.0411, 0.0343], "angle_as_laid_between_film_shortest_in_plane_bond_and_face_shortest_repeat_degrees": 19.6, "k_mesh": [5, 2, 1], "electron_barrier_with_HSE06_edges_eV": 0.69, "ceramic_HSE06_gap_on_its_mesh_eV": 4.76, "barrier_range_over_the_middle_atoms_eV": 0.42, "barrier_definition": "The bulk's HSE06 conduction edge, lined up on the electrostatic potential at the slab's middle atoms, less the slab's r²SCAN+rVV10 Fermi level. The range is the span of those atoms' line-ups. That span is between single sites of a thin, relaxed slab, and isn't the mean's error. In 173 test designs the innermost atoms alone moved the mean by at most about 0.25 eV.", "bulk_HSE06_and_r2SCAN_edges_seconds_on_16_CPUs": 32, "structure_relaxed_by_PET_MAD": {"cell_angstrom": [[0.0, 5.311, 0.0], [-14.923, 0.0, 0.0], [0.0, 0.0, 28.151]], "elements": ["O", "O", "O", "O", "O", "O", "Ga", "Ga", "Ga", "Ga", "Ga", "Ga", "O", "O", "O", "O", "O", "O", "Ga", "Ga", "Ga", "Ga", "Ga", "Ga", "O", "O", "O", "O", "O", "O", "O", "O", "O", "O", "O", "O", "Ga", "Ga", "Ga", "Ga", "Ga", "Ga", "O", "O", "O", "O", "O", "O", "Ga", "Ga", "Ga", "Ga", "Ga", "Ga", "O", "O", "O", "O", "O", "O", "O", "O", "O", "O", "O", "O", "Ga", "Ga", "Ga", "Ga", "Ga", "Ga", "O", "O", "O", "O", "O", "O", "Ga", "Ga", "Ga", "Ga", "Ga", "Ga", "O", "O", "O", "O", "O", "O", "Cr", "Cr", "Cr", "Cr", "Cr", "Cr", "Cr", "Cr", "Cr", "Cr", "Cr", "Cr", "Cr", "Cr", "Cr", "Cr", "Cr", "Cr", "Cr", "Cr", "Cr", "Cr", "Cr", "Cr", "Cr", "Cr", "Cr", "Cr", "Cr", "Cr", "Cr", "Cr", "Cr", "Cr", "Cr", "Cr", "Cr", "Cr", "Cr", "Cr", "Cr", "Cr", "Cr", "Cr", "Cr", "Cr", "Cr", "Cr"], "positions_angstrom": [[-8.204, 4.218, 5.5], [-3.229, 4.218, 5.5], [-13.178, 4.218, 5.5], [-9.21, 1.563, 5.5], [-4.236, 1.563, 5.5], [-14.185, 1.563, 5.5], [-7.628, 0.678, 5.912], [-2.653, 0.678, 5.912], [-12.602, 0.678, 5.912], [-9.786, 3.334, 5.912], [-4.812, 3.334, 5.912], [-14.761, 3.334, 5.912], [-5.939, 4.802, 6.48], [-0.965, 4.802, 6.48], [-10.914, 4.802, 6.48], [-6.5, 2.147, 6.481], [-1.526, 2.147, 6.481], [-11.475, 2.147, 6.481], [-7.426, 3.638, 7.292], [-2.451, 3.638, 7.292], [-12.4, 3.638, 7.292], [-9.988, 0.983, 7.292], [-5.014, 0.983, 7.292], [-0.039, 0.983, 7.292], [-8.238, 0.244, 7.727], [-3.264, 0.244, 7.727], [-13.213, 0.244, 7.727], [-9.175, 2.899, 7.727], [-4.201, 2.899, 7.727], [-14.15, 2.899, 7.727], [-5.742, 1.14, 9.079], [-0.768, 1.14, 9.079], [-10.716, 1.14, 9.079], [-6.696, 3.795, 9.079], [-1.721, 3.795, 9.079], [-11.67, 3.795, 9.079], [-9.947, 3.031, 9.455], [-4.972, 3.031, 9.455], [-14.921, 3.031, 9.455], [-7.466, 0.375, 9.455], [-2.491, 0.375, 9.455], [-12.44, 0.375, 9.455], [-8.438, 1.841, 10.206], [-3.464, 1.841, 10.206], [-13.413, 1.841, 10.206], [-8.972, 4.496, 10.206], [-3.998, 4.496, 10.206], [-13.947, 4.496, 10.206], [-9.94, 0.667, 10.935], [-4.974, 0.667, 10.958], [-14.931, 0.658, 10.95], [-7.438, 3.305, 10.935], [-2.491, 3.302, 10.941], [-12.43, 3.299, 10.921], [-5.724, 2.523, 11.335], [-0.752, 2.52, 11.343], [-10.706, 2.535, 11.32], [-6.695, 5.2, 11.29], [-1.72, 5.194, 11.297], [-11.66, 5.189, 11.258], [-8.201, 3.517, 12.743], [-3.276, 3.508, 12.697], [-13.19, 3.49, 12.74], [-9.235, 0.801, 12.794], [-4.267, 0.802, 12.88], [-14.199, 0.74, 12.855], [-7.517, 0.057, 12.98], [-2.568, -0.018, 12.985], [-12.454, -0.005, 12.938], [-9.91, 2.762, 13.035], [-4.907, 2.702, 13.092], [0.022, 2.723, 13.07], [-5.994, 4.147, 13.775], [-1.133, 4.11, 13.828], [-10.998, 4.158, 13.792], [-6.537, 1.503, 13.805], [-1.576, 1.417, 13.827], [-11.534, 1.433, 13.756], [-7.404, 2.998, 14.691], [-2.215, 2.829, 14.931], [-12.296, 2.867, 14.705], [-10.134, 0.412, 14.652], [-5.306, 0.307, 14.715], [-15.151, 0.313, 14.653], [-8.078, 4.946, 15.266], [-3.407, 5.11, 15.56], [-12.634, 4.826, 15.743], [-9.232, 2.357, 14.881], [-4.115, 2.471, 15.097], [-14.16, 2.457, 14.896], [-6.818, 4.463, 16.767], [-4.264, 6.474, 16.76], [-9.486, 8.141, 16.734], [-14.199, 4.775, 16.873], [-11.783, 6.238, 16.836], [-16.549, 8.098, 17.289], [-6.621, 7.292, 16.991], [-4.276, 3.656, 16.74], [-9.214, 5.171, 16.867], [-14.386, 7.281, 16.729], [-11.691, 3.656, 16.973], [-16.813, 5.163, 16.83], [-7.96, 6.348, 18.652], [-5.503, 8.116, 18.677], [-10.469, 4.553, 18.739], [-15.508, 6.289, 18.728], [-12.972, 8.089, 18.664], [-17.983, 4.561, 18.683], [-5.537, 5.397, 18.682], [-18.076, 7.136, 18.734], [-7.992, 3.65, 18.684], [-12.939, 5.522, 18.692], [-10.465, 7.179, 18.653], [-15.283, 3.777, 18.758], [-6.747, 4.558, 20.568], [-4.26, 6.329, 20.568], [-9.234, 8.099, 20.568], [-14.209, 4.558, 20.568], [-11.722, 6.329, 20.568], [-16.696, 8.099, 20.568], [-6.747, 7.214, 20.568], [-4.26, 3.673, 20.568], [-9.234, 5.444, 20.568], [-14.209, 7.214, 20.568], [-11.722, 3.673, 20.568], [-16.696, 5.444, 20.568], [-7.991, 6.329, 22.651], [-5.504, 8.099, 22.651], [-10.478, 4.558, 22.651], [-15.452, 6.329, 22.651], [-12.965, 8.099, 22.651], [-17.94, 4.558, 22.651], [-5.503, 5.444, 22.651], [-17.94, 7.214, 22.651], [-7.991, 3.673, 22.651], [-12.965, 5.444, 22.651], [-10.478, 7.214, 22.651], [-15.452, 3.673, 22.651]]}, "structure_relaxed_by_DFT": {"cell_angstrom": [[0.0, 5.311, 0.0], [-14.923, 0.0, 0.0], [0.0, 0.0, 28.151]], "elements": ["O", "O", "O", "O", "O", "O", "Ga", "Ga", "Ga", "Ga", "Ga", "Ga", "O", "O", "O", "O", "O", "O", "Ga", "Ga", "Ga", "Ga", "Ga", "Ga", "O", "O", "O", "O", "O", "O", "O", "O", "O", "O", "O", "O", "Ga", "Ga", "Ga", "Ga", "Ga", "Ga", "O", "O", "O", "O", "O", "O", "Ga", "Ga", "Ga", "Ga", "Ga", "Ga", "O", "O", "O", "O", "O", "O", "O", "O", "O", "O", "O", "O", "Ga", "Ga", "Ga", "Ga", "Ga", "Ga", "O", "O", "O", "O", "O", "O", "Ga", "Ga", "Ga", "Ga", "Ga", "Ga", "O", "O", "O", "O", "O", "O", "Cr", "Cr", "Cr", "Cr", "Cr", "Cr", "Cr", "Cr", "Cr", "Cr", "Cr", "Cr", "Cr", "Cr", "Cr", "Cr", "Cr", "Cr", "Cr", "Cr", "Cr", "Cr", "Cr", "Cr", "Cr", "Cr", "Cr", "Cr", "Cr", "Cr", "Cr", "Cr", "Cr", "Cr", "Cr", "Cr", "Cr", "Cr", "Cr", "Cr", "Cr", "Cr", "Cr", "Cr", "Cr", "Cr", "Cr", "Cr"], "positions_angstrom": [[-8.204, 4.218, 5.5], [-3.229, 4.218, 5.5], [-13.178, 4.218, 5.5], [-9.21, 1.563, 5.5], [-4.236, 1.563, 5.5], [-14.185, 1.563, 5.5], [-7.628, 0.678, 5.912], [-2.653, 0.678, 5.912], [-12.602, 0.678, 5.912], [-9.786, 3.334, 5.912], [-4.812, 3.334, 5.912], [-14.761, 3.334, 5.912], [-5.939, 4.802, 6.48], [-0.965, 4.802, 6.48], [-10.914, 4.802, 6.48], [-6.5, 2.147, 6.481], [-1.526, 2.147, 6.481], [-11.475, 2.147, 6.481], [-7.426, 3.638, 7.292], [-2.451, 3.638, 7.292], [-12.4, 3.638, 7.292], [-9.988, 0.983, 7.292], [-5.014, 0.983, 7.292], [-0.039, 0.983, 7.292], [-8.238, 0.244, 7.727], [-3.264, 0.244, 7.727], [-13.213, 0.244, 7.727], [-9.175, 2.899, 7.727], [-4.201, 2.899, 7.727], [-14.15, 2.899, 7.727], [-5.742, 1.14, 9.079], [-0.768, 1.14, 9.079], [-10.716, 1.14, 9.079], [-6.696, 3.795, 9.079], [-1.721, 3.795, 9.079], [-11.67, 3.795, 9.079], [-9.947, 3.031, 9.455], [-4.972, 3.031, 9.455], [-14.921, 3.031, 9.455], [-7.466, 0.375, 9.455], [-2.491, 0.375, 9.455], [-12.44, 0.375, 9.455], [-8.438, 1.841, 10.206], [-3.464, 1.841, 10.206], [-13.413, 1.841, 10.206], [-8.972, 4.496, 10.206], [-3.998, 4.496, 10.206], [-13.947, 4.496, 10.206], [-9.935, 0.657, 10.949], [-4.971, 0.666, 10.988], [-14.922, 0.651, 10.987], [-7.444, 3.302, 10.956], [-2.498, 3.301, 10.975], [-12.433, 3.296, 10.94], [-5.717, 2.546, 11.319], [-0.748, 2.534, 11.322], [-10.703, 2.543, 11.297], [-6.698, 5.21, 11.274], [-1.732, 5.202, 11.271], [-11.661, 5.196, 11.243], [-8.216, 3.52, 12.709], [-3.281, 3.524, 12.74], [-13.188, 3.507, 12.707], [-9.22, 0.792, 12.74], [-4.254, 0.826, 12.821], [-14.173, 0.758, 12.824], [-7.509, 0.042, 12.996], [-2.552, 0.024, 12.987], [-12.431, -0.014, 12.952], [-9.92, 2.754, 13.039], [-4.943, 2.714, 13.122], [0.03, 2.753, 13.076], [-6.019, 4.185, 13.783], [-1.097, 4.182, 13.768], [-10.989, 4.162, 13.792], [-6.546, 1.522, 13.773], [-1.566, 1.466, 13.774], [-11.516, 1.433, 13.736], [-7.446, 2.992, 14.702], [-2.299, 2.904, 14.812], [-12.3, 2.837, 14.747], [-10.057, 0.4, 14.621], [-5.298, 0.353, 14.727], [-15.128, 0.378, 14.656], [-8.218, 4.92, 15.211], [-3.43, 5.17, 15.498], [-12.67, 4.746, 15.76], [-9.237, 2.31, 14.812], [-4.22, 2.44, 15.064], [-14.174, 2.444, 14.861], [-6.885, 4.467, 16.78], [-4.212, 6.431, 16.813], [-9.353, 7.961, 16.798], [-14.22, 4.62, 16.919], [-11.688, 6.245, 16.807], [-16.634, 7.989, 17.188], [-6.704, 7.165, 16.98], [-4.281, 3.689, 16.707], [-9.252, 5.345, 16.964], [-14.298, 7.208, 16.776], [-11.758, 3.588, 17.054], [-16.776, 5.281, 16.826], [-8.003, 6.271, 18.968], [-5.508, 8.083, 18.937], [-10.486, 4.488, 18.987], [-15.469, 6.246, 19.014], [-13.0, 8.042, 18.964], [-17.985, 4.537, 18.981], [-5.504, 5.392, 18.922], [-17.98, 7.16, 18.993], [-8.008, 3.607, 18.959], [-12.997, 5.415, 19.008], [-10.5, 7.135, 18.977], [-15.443, 3.652, 19.018], [-6.765, 4.509, 21.042], [-4.278, 6.279, 21.042], [-9.252, 8.05, 21.042], [-14.227, 4.509, 21.042], [-11.74, 6.279, 21.042], [-16.714, 8.05, 21.042], [-6.765, 7.164, 21.042], [-4.278, 3.624, 21.042], [-9.252, 5.394, 21.042], [-14.227, 7.164, 21.042], [-11.739, 3.624, 21.042], [-16.714, 5.394, 21.042], [-8.009, 6.279, 23.125], [-5.521, 8.05, 23.125], [-10.496, 4.509, 23.125], [-15.47, 6.279, 23.125], [-12.983, 8.05, 23.125], [-17.958, 4.509, 23.125], [-5.521, 5.394, 23.125], [-17.958, 7.164, 23.125], [-8.008, 3.624, 23.125], [-12.983, 5.394, 23.125], [-10.496, 7.164, 23.125], [-15.47, 3.624, 23.125]]}, "notes_on_the_results": {"warnings": ["The ceramic's top, from which the height is taken, is at its highest O, and 0.85 Å above the bare face's. Of the atoms in its outer 1 Å, 4 of 12 O have risen by 0.16 to 0.85 Å, 6 of 6 Ga have risen by 0.13 to 0.32 Å and 6 of 12 O have sunk by 0.13 to 0.19 Å. The rest have kept their heights within 0.1 Å."]}, "run_times": ["search of a film's placings with PET-MAD (138 atoms): 124 s on 16 vCPUs (AMD EPYC).", "r²SCAN+rVV10 relaxation of a slab in our DFT code (138 atoms): 538 s on 60 vCPUs (AMD EPYC).", "r²SCAN+rVV10 relaxation of a slab in our DFT code, 5 runs (48 to 90 atoms): 42 to 743 s each on 16 vCPUs (AMD EPYC).", "r²SCAN+rVV10 levels of a slab in our DFT code (138 atoms): 148 s on 60 vCPUs (Intel Xeon)."]}